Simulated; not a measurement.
{"formula": "Ta5NbRu6", "space_group": "Immm", "property": "optical response and colour of a metal", "method": {"name": "r²SCAN", "program": "dft", "known_error": "In our tests on 21 metals, its reflectance near 633 nm missed the measured one by 4 percentage points in the median, but by 19 to 28 in copper, TiN and AuAl₂, and in an earlier test by 38 in VN."}, "notes": ["The spectrum is that of independent particles, without local fields or spin–orbit coupling. The free electrons' damping isn't calculated, but taken as 0.1 eV. The transitions between bands are smeared by 0.1 eV, and their lifetimes, which would smooth peaks and dips, are left out.", "A reflectance is a flat surface's at normal incidence, and the colour is that of its mirror reflection in daylight. They and ε are means over polarisations. The film is free-standing and has that mean ε, and the sunlight is AM1.5G. The sphere is far smaller than the wavelength, and a value for a range is a mean over photon energy.", "The lowest plasmon is taken as the first energy at which ε₁ rises through zero with an ε₂ under 2, or under 5 if that zero is sharp. The strongest peak of energy loss can lie far higher. Over 8 eV ε₁ often grazes zero, so the plasmon can be many eV wide, and another zero could have counted. Its energy hasn't been tested against measurement."], "structure": {"cell": {"a": 4.323, "b": 6.89, "c": 12.677}, "sites": [["Ta", "2a", 0, 0, 0], ["Ta", "4i", 0, 0, 0.3558], ["Ta", "4j", 0.5, 0, 0.1819], ["Nb", "2d", 0.5, 0, 0.5], ["Ru", "4h", 0, 0.2844, 0.5], ["Ru", "8l", 0, 0.2276, 0.1681]], "relaxed_in": "r²SCAN", "starting_structure": "a guess, made by putting other elements into another crystal's structure, and relaxing or resizing it with learned potentials"}, "values": {"unscreened_plasma_energy_of_free_electrons_eV": 3.77, "least_unscreened_plasma_energy_over_polarisations_eV": 3.3, "polarisation_of_plasmon_and_onset": "along a", "lowest_plasmon_eV": 15.32, "interband_onset_eV": null, "reflectance_percent": {"450 nm": 59, "550 nm": 56, "633 nm": 56, "650 nm": 57}, "permittivity_at_633_nm": {"ε1": 10, "ε2": 30}, "interband_ε2": {"0.5 eV": 57, "0.75 eV": 29, "1 eV": 31, "1.25 eV": 34, "1.5 eV": 35, "2 eV": 29, "3 eV": 26, "5 eV": 16}, "colour_CIELAB": {"L*": 80, "a*": 1, "b*": -2, "C*": 2}, "sunlight_absorbed_by_an_opaque_piece_percent": 42, "daylight_through_a_10_nm_film_percent": 14, "width_of_hyperbolic_range_eV": 0.0, "absorption_of_a_small_sphere_in_water_um2_per_um3": {"400 to 700 nm": 7.8, "700 to 1350 nm": 3.4}, "mean_interband_ε2_from_800_to_2500_nm": 34}, "ground_state": {"method": "r²SCAN", "program": "dft", "energy_above_hull_meV_per_atom": 3, "magnetic_order": "none"}, "notes_on_the_results": {"notes": ["The free electrons' plasma energy is 3.77 eV (4.3 along a, 3.6 along b and 3.3 along c). The plasmon is given for light polarised along a, where the crystal conducts best. That polarisation's ε₁ first rises through zero at 0.76 eV, but with an ε₂ of 32 that is too damped to count as a plasmon. The lowest zero that is sharp, or has little loss, is the plasmon at 15.32 eV.", "For light polarised along a, the ε₂ of the transitions between bands is already over 1 at 0.3 eV, the lowest energy that is looked at, so no onset is given. A clear window, in which it stays under 1 just above the plasmon, is looked for only where the plasmon lies under 5 eV.", "At 633 nm, depending on the polarisation, it reflects 57% along a, 55% along b and 56% along c, a contrast of 2 points.", "The absorption of a small sphere of it in water has no strong, clear peak between 0.5 and 5 eV, but rises to 32 μm² per μm³ by 5 eV. The sphere's plasmon needs ε₁ near −3.5 and a small ε₂.", "From 2.75 eV to 3.93 eV, ε₁ is negative for one polarisation and positive for another, and that is the widest of several such stretches. But to count as hyperbolic it has to be larger in size than ε₂ in both, and no such range is 0.05 eV wide. Within that stretch it comes nearest at 3.51 eV, where ε is −2.9 + 23i along a, 3.1 + 27i along b and −1.6 + 23i along c."]}, "run_times": {"this_property": ["r²SCAN single point with independent-particle optics (12 atoms, 320 k-points, 160-point k-mesh for the optics, 207 bands, k·p interpolation between the k-points): 2.4 min on 4 vCPUs (AMD EPYC)."]}}